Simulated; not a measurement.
{"formula": "Tl5Br2F3", "space_group": "C2/m", "property": "Bader charges", "method": {"name": "r²SCAN+rVV10, with Bader's analysis of the density", "program": "our DFT code", "known_error": "In our tests on over 100 crystals, our DFT code's and VASP's mean charges of an element differed by 0.01 e in the median, and by about 0.3 e at most, in perchlorates, where our DFT code's match a calculation with all the electrons."}, "notes": ["Sites are numbered by element in the order of the structure's list, and are given only where an element's atoms differ by 0.05 e or more.", "A Bader charge is not an oxidation state: in a salt it's usually smaller, and in an alloy it also counts how the atoms share the space.", "Our own script averages the atoms' charges, and gives any maximum of the density on a bond between two like atoms of a non-metal or metalloid to those atoms.", "The values leave out spin–orbit coupling.", "The remaining notes are on the crystal's structure and ground state.", "Without spin–orbit coupling, the gap in r²SCAN+rVV10 of a halide of Tl or Pb is typically about 10% too narrow.", "With spin–orbit coupling a gap in r²SCAN+rVV10 is usually too narrow, so it needn't be nearer the real one than the gap without."], "caution": "The crystal's structure or ground state is in some doubt; see the notes after the results.", "values": {"mean_charges_e": {"Tl": 0.75, "Br": -0.67, "F": -0.8}, "charges_of_unlike_sites_e": {"Tl1": 0.71, "Tl2": 0.75, "Tl3": 0.76}, "mean_basin_volumes_Å3": {"Tl": 28.5, "Br": 36.2, "F": 13.8}}, "structure": {"cell": {"a": 12.03, "b": 4.873, "c": 8.869, "beta": 99.48}, "sites": [["Tl", "2a", 0, 0, 0], ["Tl", "4i", 0.1368, 0, 0.4446], ["Tl", "4i", 0.381, 0, 0.239], ["Br", "4i", 0.3496, 0, 0.8217], ["F", "2d", 0, 0.5, 0.5], ["F", "4i", 0.0478, 0, 0.7016]], "relaxed_in": "r²SCAN+rVV10", "starting_structure": "a calculated one from the Alexandria database"}, "ground_state": {"method": "r²SCAN+rVV10", "program": "our DFT code", "energy_above_hull_meV_per_atom": 42, "magnetic_order": "none"}, "notes_on_the_results": {"notes": ["The remaining notes are on the crystal's structure and ground state.", "The crystal's relaxation moved far from the starting structure."]}, "run_times": {"this_property": ["Our DFT code, r²SCAN+rVV10 single point with Bader charges (10 atoms, 162 k-points): 5 s on 16 vCPUs (AMD EPYC)."]}}